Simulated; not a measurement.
{"formula": "Ba2MnTaO6", "space_group": "I4/mmm", "property": "band gap", "method": {"name": "HSE06, without phonons or spin–orbit coupling, but for the values that name the coupling", "program": "dft", "known_error": "In our tests on 44 magnetic insulators of 3d metals, HSE06 missed the measured gap, mostly an edge of absorption, by 0.7 eV on average, and was usually too wide."}, "notes": ["Whether the gap is direct is judged in the zone of the magnetic cell, which is twice as large as the crystal's primitive cell and folds its bands.", "Excitations within a partly filled d shell can absorb light far below this gap.", "That is with the moments along c, and is only an estimate, since a magnet's band edges may be other states in the two methods.", "The remaining notes are on the crystal's structure and ground state.", "r²SCAN+U can choose the wrong magnetic order, or give one to a crystal that really has none.", "With a U, an order of the d orbitals can distort a crystal far more than it really does."], "caution": "The crystal's structure or ground state is in some doubt; see the notes after the results.", "values": {"band_gap_eV": 2.55, "gap_type": "indirect", "least_direct_gap_eV": 2.9, "band_gap_with_spin_orbit_eV": 2.55, "sizes_of_the_largest_moments_within_atomic_spheres_μB": {"Mn": 3.33}}, "structure": {"cell": {"a": 5.591, "c": 8.615}, "sites": [["Ba", "4d", 0, 0.5, 0.25], ["Mn", "2a", 0, 0, 0], ["Ta", "2b", 0, 0, 0.5], ["O", "4e", 0, 0, 0.2711], ["O", "8h", 0.2462, 0.2462, 0]], "relaxed_in": "r²SCAN+U (U = 1.7 eV on Mn)", "starting_structure": "a calculated one from the Materials Project"}, "ground_state": {"method": "r²SCAN+U", "program": "dft", "energy_above_hull_meV_per_atom": 2, "band_gap_eV": 1.04, "band_gap_with_spin_orbit_eV": 1.04, "magnetic_order": "antiferromagnetic"}, "notes_on_the_results": {"notes": ["Spin–orbit coupling doesn't change the gap in r²SCAN+U on this structure, and so is taken not to change HSE06's.", "The remaining notes are on the crystal's structure and ground state.", "The crystal's relaxation began in space group Fm-3m with 10 atoms in the primitive cell, and didn't keep that symmetry.", "In rougher runs, whose k-points may differ, another magnetic order lies only 1.8 meV per Mn above the one that is given, and has a gap in r²SCAN+U that is about 0.9 eV wider."]}, "run_times": {"this_property": ["HSE06 single point with band energies (20 atoms, 32 k-points, bands at 3 k-points, spin-polarised): 33 s on 16 vCPUs (AMD EPYC)."]}}